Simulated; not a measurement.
{"formula": "V3Pt", "space_group": "Pm-3n", "property": "phonon-limited electrical resistivity", "method": {"name": "An attempt at harmonic phonons and their coupling to each spin's electrons by linear response in PBEsol, without spin–orbit coupling", "program": "dft", "known_error": "It leaves out magnons and disorder of the spins, and in our tests it gave 0.24 to 0.79 times the measured resistivities of seven magnets that are ordered at 300 K, and Fe's current a polarisation of 21%, against 77% measured in a film (arXiv:2412.20531)."}, "notes": ["It's in PBEsol since we don't run r²SCAN's linear response on magnets.", "The remaining notes are on the crystal's structure and ground state.", "r²SCAN can give a metal moments that are too large, or that the real one lacks, and can choose the wrong order."], "structure": {"cell": {"a": 4.794}, "sites": [["V", "6c", 0.25, 0, 0.5], ["Pt", "2a", 0, 0, 0]], "relaxed_in": "r²SCAN", "starting_structure": "a measured one from the Crystallography Open Database"}, "values": {"resistivity_300K_microohm_cm": null}, "ground_state": {"method": "r²SCAN", "program": "dft", "energy_above_hull_meV_per_atom": 0, "magnetic_order": "antiferromagnetic"}, "notes_on_the_results": {"notes": ["No value is given. PBEsol loses its moments, so the response would be of another state than the ground state's. Either state may be the real one."]}, "run_times": {"this_property": ["PBEsol single point, 2 runs (8 atoms, spin-polarised): 9 s (96 k-points) and 39 s (864 k-points) on 4 vCPUs (AMD EPYC).", "PBEsol relaxation, 2 runs (8 atoms): 15 s (320 k-points, 7 steps) and 19 s (864 k-points, 5 steps) on 4 vCPUs (AMD EPYC).", "Together these used 5.5 vCPU-minutes."]}}